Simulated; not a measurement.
{"formula": "EuNpO4(OH)·H2O", "space_group": "P-1", "property": "magnetic ground state among collinear orders", "method": {"name": "r²SCAN", "program": "dft", "known_error": "On compounds of Ce, Yb and the actinides in our tests, it told rightly whether a magnet has a net moment or is an antiferromagnet in 29 of 41, and gave moments to 30 of 43 that have no magnetic order."}, "notes": ["The moments are spins alone, and a site's is that within a sphere whose radius is about 0.4 of its atom's shortest bond.", "A label such as Np1 counts that element's sites, in the structure's order.", "The values with spin–orbit coupling rest on a further run, with no atom moved and the spins started along c. All the others leave it out. A small change in an actinide's spin doesn't show that the coupling matters little.", "The polarisation is averaged over about 0.1 eV.", "r²SCAN can make the volume of a compound of divalent Eu 5% too small. It also binds trivalent Eu too weakly, by about 0.6 eV for each Eu atom beyond its usual error, in our test against measurement.", "A partly filled 5f shell has several states in r²SCAN, and a calculation can end in one that is up to 0.1 eV per atom above the lowest, with another gap and another ranking of the magnetic orders.", "The moments on neptunium are the spins alone, without the orbital moment, which opposes the spin and is usually as large or larger. The real moments on neptunium, and their order, may be quite different, or they may vanish.", "r²SCAN can give a metal moments that are too large, or that the real one lacks, and can choose the wrong order."], "caution": "Some of these results are doubtful; see the notes after them.", "structure": {"cell": {"a": 6.758, "b": 6.65, "c": 6.542, "alpha": 86.85, "beta": 65.9, "gamma": 71.66}, "sites": [["Eu", "2i", 0.1724, 0.4902, 0.1795], ["Np", "1a", 0, 0, 0], ["Np", "1h", 0.5, 0.5, 0.5], ["O", "2i", 0.0725, 0.2674, 0.9868], ["O", "2i", 0.1925, 0.4913, 0.5452], ["O", "2i", 0.1788, 0.8559, 0.1541], ["O", "2i", 0.3155, 0.869, 0.6435], ["O", "2i", 0.3485, 0.1259, 0.2533], ["O", "2i", 0.4594, 0.4653, 0.8063], ["H", "2i", 0.2883, 0.9657, 0.5341], ["H", "2i", 0.3408, -0.0005, 0.1911], ["H", "2i", 0.488, 0.0975, 0.2811]], "relaxed_in": "r²SCAN", "starting_structure": "a guess, made by putting other elements into another crystal's structure, and relaxing or resizing it with learned potentials"}, "values": {"magnetic_order": "ferrimagnetic", "kind_of_order_is_decided_in_this_method": false, "net_moment_μB_per_formula_unit": 6.0, "magnetisation_T": 0.55, "site_moments_μB": {"Eu": 6.07, "Np1": 0.64, "Np2": -0.93, "O1": -0.06, "O3": -0.04}, "spin_polarisation_at_fermi_level_percent": 99, "whole_band_gap_of_the_insulating_spin_eV": 1.86, "with_spin_orbit": {"sizes_of_spin_moments_μB": {"Eu": 6.03, "Np": {"from": 0.56, "to": 0.87}}, "net_spin_moment_μB_per_formula_unit": 6.29}, "without_it_on_the_same_k_points": {"sizes_of_spin_moments_μB": {"Eu": 6.07, "Np": {"from": 0.64, "to": 0.93}}, "net_spin_moment_μB_per_formula_unit": 6.0}, "list_of_orders": [{"order": "spins opposed in all of the Np1–Np2 pairs at 4.27 Å, none at 5.83 Å, all of the Eu–Eu pairs at 3.86 Å and none of the Eu–Np1 pairs at 3.52 Å", "energy_meV_per_magnetic_atom": -3.5}, {"order": "the ground state's order (spins opposed in all of the Np1–Np2 pairs at 4.27 Å, all at 5.83 Å, none of the Eu–Eu pairs at 3.86 Å and none of the Eu–Np1 pairs at 3.52 Å)", "energy_meV_per_magnetic_atom": -2.9}, {"order": "spins opposed in half of the Np1–Np2 pairs at 4.27 Å, half at 5.83 Å, none of the Eu–Eu pairs at 3.86 Å and none of the Eu–Np1 pairs at 3.52 Å", "energy_meV_per_magnetic_atom": -1.8}, {"order": "Eu opposed to Np (spins opposed in none of the Np1–Np2 pairs at 4.27 Å, none at 5.83 Å, none of the Eu–Eu pairs at 3.86 Å and all of the Eu–Np1 pairs at 3.52 Å)", "energy_meV_per_magnetic_atom": -0.9}]}, "ground_state": {"method": "r²SCAN", "program": "dft", "energy_above_hull_meV_per_atom": 0}, "notes_on_the_results": {"notes": ["By their coarse meshes of k-points, the list's energies can be several meV off.", "Its Eu has a moment of about 6 μB, which marks it as trivalent, or nearly so. The real trivalent ion has no moment in its ground state, since its orbital moment, which is left out here, cancels its spin. r²SCAN also puts its one empty majority-spin 4f level at or just above the Fermi level, which closes any real gap or makes it far too narrow.", "The magnetic order is undecided, since the lowest states are too close to rank with confidence. One of them has opposed spins and no net moment, and the values are for another. Np spins are opposed in all of the Np1–Np2 pairs at 4.27 Å and in all at 5.48 Å.", "No state is clearly lower than this one, of those found from 18 collinear starts. The list's distances and energies, per Eu or Np atom, are from rougher runs with fewer k-points, on the structure relaxed from parallel spins. With the two compared states relaxed and with the full k-points, the lowest of them lies 0.1 meV per Eu or Np atom below this state, which is too little to count. Some spins of a parallel start turned over by themselves, so there is no relaxed parallel state to compare with. The list leaves out further states, from −1.6 up.", "The ground state's Fermi level lies about 0.1 eV below a gap of about 1.5 eV, with 2 holes between them for every 22 atoms. It is a half-metal, with its gap in the minority spin. r²SCAN puts europium's filled 4f states too high, which often closes a gap, and then makes its magnetic order and spin polarisation unreliable. In that functional the crystal's electrons nearly fill whole bands, so the real one may well be a semiconductor. r²SCAN puts the filled 5f levels of neptunium too high and the empty ones too low, which can close a gap, and then makes its magnetic order and spin polarisation unreliable. Such salts are usually insulators, so the real crystal may well have a gap."]}}